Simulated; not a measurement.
{"formula": "Y6Rh5Cu", "space_group": "Cmmm", "property": "electric field gradients and quadrupole couplings", "method": {"name": "r²SCAN", "program": "dft", "known_error": "In our tests on 74 crystals, 83 quadrupole couplings of various elements lay typically 10% from the measured ones, and within 25% four times in five, though small ones can be far off."}, "notes": ["The gradients are for atoms at rest. Vzz is the tensor's principal value of largest size. A coupling is the size of eQVzz/h, for the isotope's tabulated quadrupole moment Q (Stone, IAEA, INDC(NDS)-0833, 2021). A site's number counts its element's sites in the structure's order."], "caution": "Some of these results are doubtful; see the notes after them.", "values": {"sites": {"Y1": {"Vzz_1e21_V_per_m2": 1.8, "asymmetry": 0.97}, "Y2": {"Vzz_1e21_V_per_m2": 1.17, "asymmetry": 0.87}, "Rh1": {"Vzz_1e21_V_per_m2": -0.59, "asymmetry": 0.43}, "Rh2": {"Vzz_1e21_V_per_m2": -1.02, "asymmetry": 0.22}, "Rh3": {"Vzz_1e21_V_per_m2": null}, "Cu": {"Vzz_1e21_V_per_m2": 0.28, "asymmetry": 0.16, "Vzz_axis": "along c", "isotope": "63Cu", "quadrupole_coupling_size_MHz": 1.51, "highest_NQR_line_MHz": 0.757}}}, "structure": {"cell": {"a": 4.843, "b": 14.552, "c": 6.835}, "sites": [["Y", "4k", 0, 0, 0.2474], ["Y", "8n", 0, 0.3324, 0.2493], ["Rh", "2b", 0.5, 0, 0], ["Rh", "4i", 0, 0.1675, 0], ["Rh", "4j", 0, 0.1658, 0.5], ["Cu", "2c", 0.5, 0, 0.5]], "relaxed_in": "r²SCAN", "starting_structure": "a calculated one from the Alexandria database"}, "ground_state": {"method": "r²SCAN", "program": "dft", "energy_above_hull_meV_per_atom": 12, "magnetic_order": "none"}, "notes_on_the_results": {"notes": ["In 10²¹ V/m², Vzz comes out as +0.52 (asymmetry 0.80) at Rh3. That isn't given as a value, since it changes much with the k-points.", "At Cu, a coarser mesh of k-points changes the gradient by 22%.", "By Löwdin's projections, Cu's d orbitals hold 9.72 electrons, and dxy + dx²−y² − (dxz + dyz)/2 − dz² is 0.00, with z along the axis of Vzz. These counts move charge from anions to cations, so they compare only between sites with like neighbours, and to about 0.03 electron. A positive imbalance makes Vzz more positive, but uneven p orbitals, which aren't counted, often outweigh it.", "At Y1, Y2, Rh1 and Rh2, a coarser mesh of k-points may change the gradient by up to a quarter, or by 0.04 × 10²¹ V/m² where it is small.", "Where the asymmetry is near 1, Vzz's sign and axis say little."]}, "run_times": {"this_property": ["r²SCAN single point with electric field gradients, 2 runs (12 atoms): 14 s (420 k-points) and 24 s (900 k-points) on 16 vCPUs (AMD EPYC).", "r²SCAN single point (12 atoms, 420 k-points): 17 s on 16 vCPUs (AMD EPYC).", "Together these used 15 vCPU-minutes."]}}